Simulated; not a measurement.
{"formula": "BaAuAl2", "space_group": "Cmcm", "property": "electron–phonon coupling and superconductivity", "method": {"name": "Harmonic phonons and their coupling to the electrons by linear response in r²SCAN, without spin–orbit coupling, and then the isotropic Eliashberg equations, with an assumed μ* of 0.13, the conventional value (arXiv:cond-mat/9604124), which we take at the phonons' root mean square energy", "program": "dft", "known_error": "In our tests on 39 superconductors it gave 0.3 to 5.5 times the measured transition temperature, and typically 1.3 times, on 20 its λ was typically 1.5 times the value inferred from experiment, and a few metals that hardly superconduct, or don't, got transitions of up to 12 K."}, "notes": ["The mesh of phonons stands for a supercell 12 Å wide. The electrons' smearing of 0.4 eV, with which the phonons were calculated, can hide a weak charge-density wave. For the sums over the Fermi surface, the phonons and their coupling were interpolated onto a much denser mesh.", "With an eighth of the points on the mesh for the Fermi surface, λ comes out within 1%, and the transition within 0.1 K. The full mesh's density of states is within 3% of the converged one. The phonons' own mesh wasn't refined. At q = (0, 0, 0.5), q = (0, 1, 0), q = (0.5, 0.5, 0) and q = (0.5, 0.5, 0.5) in the reciprocal axes of the cell that is given, where a distortion would double the primitive cell, the phonons are merely interpolated, so an instability there could be missed.", "Spin–orbit coupling is left out, which may matter with Au.", "A transition temperature of zero means that none was found down to 0.1 K.", "Our own script gets the gap at 0 K, which is Δ and not 2Δ, from the isotropic transition by Mitrović's fit, the coherence length from that gap, and the penetration depth from λ and the plasma energy, as means over directions for a crystal without defects."], "caution": "Some of these results are doubtful; see the notes after them.", "structure": {"cell": {"a": 4.327, "b": 12.662, "c": 7.417}, "sites": [["Ba", "4c", 0, 0.046, 0.25], ["Au", "4c", 0, 0.7742, 0.25], ["Al", "8f", 0, 0.3174, 0.0635]], "relaxed_in": "r²SCAN", "starting_structure": "a calculated one from the Alexandria database"}, "values": {"electron_phonon_coupling_lambda": 0.4, "lambda_by_the_element_that_moves": {"Ba": 0.1, "Au": 0.09, "Al": 0.21}, "three_lowest_branches_share_of_lambda_percent": 17, "most_strongly_coupled_share_of_the_zone_that_gives_half_of_lambda_percent": 46, "superconducting_temperature_K": 0.26, "superconducting_temperature_at_other_mu_star_K": {"0.10": 0.61, "0.16": 0}, "superconducting_temperature_anisotropic_K": 0.31, "superconducting_temperature_by_mcmillans_formula_K": 0.31, "superconducting_temperature_by_allen_and_dynes_formula_K": 0.32, "superconducting_gap_meV": 0.039, "london_penetration_depth_nm": 57, "coherence_length_nm": 2400, "sommerfeld_coefficient_with_phonon_enhancement_mJ_per_K2_per_mol_of_formula_units": 5.5, "states_of_both_spins_at_fermi_level_per_eV_per_atom": 0.42, "plasma_energy_eV": 4.1, "root_mean_square_fermi_speed_1e6_m_per_s": 0.62, "coupling_weighted_logarithmic_mean_phonon_energy_meV": 14, "coupling_weighted_root_mean_square_phonon_energy_meV": 19, "lambda_times_mean_square_phonon_energy_meV2": 150, "phonon_energy_below_which_half_of_lambda_lies_meV": 17, "highest_phonon_energy_meV": 41}, "ground_state": {"method": "r²SCAN", "program": "dft", "energy_above_hull_meV_per_atom": 0, "magnetic_order": "none"}, "notes_on_the_results": {"notes": ["The anisotropic transition temperature is from equations that let the gap vary over the Fermi surface, and follow the density of states away from the Fermi level. At a quarter of that temperature, the middle 90% of the states at the Fermi level have gaps of 0.031 to 0.055 meV, a spread of 55% of their mean. With a transition under 1 K, that spread is unsure, and isn't among the values."]}, "run_times": {"this_property": ["r²SCAN single point, 2 runs (8 atoms): 8 s (48 k-points) and 25 s (432 k-points) on 4 vCPUs (Intel Xeon).", "r²SCAN relaxation, 2 runs (8 atoms, 4 steps): 7 s (432 k-points) and 10 s (192 k-points) on 16 vCPUs (Intel Xeon).", "r²SCAN DFPT electron–phonon coupling with its ground state, Boltzmann resistivity and Eliashberg equations (8 atoms, 162 k-points, 6-point q-mesh, 3,072-point fine k- and q-mesh): 42 min on 60 vCPUs (Intel Xeon).", "Together these used 42 vCPU-hours."]}}